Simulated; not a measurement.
{"formula": "K3HoBr6", "space_group": "P2_1/c", "property": "orbital make-up of the electronic states", "method": {"name": "r²SCAN+rVV10, with Löwdin's projections of the states", "program": "our DFT code", "known_error": "In our tests on 61 crystals, our DFT code and VASP agreed within 0.05 eV on a centre and 1 point on a share nine times in ten, but another choice of orbitals often changes a share by 10 to 60% of itself, and typically moves a centre by 0.1 eV, or by 0.3 for an early metal's d and 0.7 for a metal's p."}, "notes": ["Our DFT code projects the states on free atoms' orbitals, made orthogonal by Löwdin's method, and our own script averages over energy, so counts and shares are approximate.", "A shell's centre is the mean energy of the middle 80% of its filled states, over all its element's atoms, and its marks are the means around their 10% and 90% points. Its count includes its share of the bonds, so a formally empty shell has one too.", "Energies are from the valence-band top, and states are counted down to −17 eV. A shell may have gaps between its marks, so its centre is a mean and needn't be a level. Weight in a distant band can pull a mark far out, and the centre too.", "The shares of the highest filled and the lowest empty state are means over any states that are degenerate with them. Those within 0.3 eV can differ, since a flatter band nearby can outweigh that state.", "The rest of the states lies in shells that aren't named, such as most elements' outer s, or in no orbital, as between the atoms. Most metals' empty p shells aren't projected on, so their neighbours' counts and shares take in part of that weight.", "The d shell of Ho is wide enough to take in part of the neighbours' states, so its weight in the filled states can be too high.", "These states are calculated without spin–orbit coupling, which would split Br 4p.", "The remaining notes are on the crystal's structure and ground state.", "Ho is calculated as trivalent, with its 4f electrons held in the core, so their moment and levels are left out. Its PAW file is pslibrary's, regenerated with an added f projector that was set by agreement with VASP.", "The gap in r²SCAN+rVV10 is usually too narrow, but the 4f levels that are left out, above all Pr's and Tb's, can really lie inside a wide gap, and make the real one narrower still."], "structure": {"cell": {"a": 7.507, "b": 8.305, "c": 13.126, "beta": 123}, "sites": [["K", "2a", 0, 0, 0], ["K", "4e", 0.2081, 0.0933, 0.7471], ["Ho", "2d", 0.5, 0, 0.5], ["Br", "4e", 0.138, 0.1689, 0.4422], ["Br", "4e", 0.2726, 0.7124, 0.4278], ["Br", "4e", 0.4044, 0.0511, 0.2667]], "relaxed_in": "r²SCAN+rVV10", "starting_structure": "a calculated one from the Open Quantum Materials Database"}, "values": {"filled_shells": {"K 3p": {"electrons_per_atom": 6.0, "centre_eV": -11.6, "lower_mark_eV": -11.7, "upper_mark_eV": -11.5}, "Ho 5d": {"electrons_per_atom": 1.7, "centre_eV": null, "lower_mark_eV": null, "upper_mark_eV": -1.1}, "Br 4p": {"electrons_per_atom": 5.6, "centre_eV": -0.88, "lower_mark_eV": -1.8, "upper_mark_eV": -0.1}}, "shares_within_0.3_eV_of_the_valence_band_top_percent": {"Br 4p": 99, "the rest": 1}, "shares_within_0.3_eV_of_the_conduction_band_bottom_percent": {"Ho 5d": 79, "Br 4p": 10, "the rest": 11}, "shares_of_the_highest_filled_state_percent": {"Br 4p": 99, "the rest": 1}, "shares_of_the_lowest_empty_state_percent": {"Ho 5d": 78, "Br 4p": 7, "the rest": 15}}, "ground_state": {"method": "r²SCAN+rVV10", "program": "our DFT code", "energy_above_hull_meV_per_atom": 11, "magnetic_order_without_4f_moments": "none"}, "notes_on_the_results": {"notes": ["Part of Ho 5d lies far down, among the s bands, which pull its lower mark down to −13.0 eV, and can pull its centre too, which comes out at −2.63 eV, so neither is given as a value.", "The highest energy at which K 3p holds most of the states is −11.43 eV, and the next band begins 9.00 eV above that."]}, "run_times": {"this_property": ["Our DFT code, r²SCAN+rVV10 single point with density of states (20 atoms, 36 k-points, 280-point k-mesh for the density of states): 91 s on 16 vCPUs (Intel Xeon)."]}}